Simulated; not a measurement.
{"formula": "La6O8Se", "space_group": "R-3", "property": "spin–orbit splittings at the band edges", "method": {"name": "r²SCAN with spin–orbit coupling", "program": "dft", "known_error": "In our tests on 11 semiconductors with no atom heavier than tellurium, r²SCAN's split-off energies were typically 5% under the measured ones (in Carrier and Wei, arXiv:cond-mat/0403409), while its gaps are usually too narrow, and its spin splittings have had only one test against measurement (Sakano et al., arXiv:1205.3005)."}, "notes": ["The bands, and so the gap, were made self-consistent with spin–orbit coupling, with no atom moved.", "The crystal has an inversion, which with time reversal keeps every level twofold, so no band's spins are split.", "Coordinates of k are in the reciprocal axes of the conventional cell.", "The remaining notes are on the crystal's structure and ground state.", "The gap in r²SCAN is typically 20 to 30% too narrow, by our tests."], "values": {"r²SCAN_gap_without_the_coupling_eV": 3.66, "r²SCAN_gap_with_the_coupling_eV": 3.65, "valence_top_at": "zone-boundary point k = (0, 0.5, 1)", "conduction_bottom_at": "near k = (0, 0, 1)", "valence_spin_splitting_meV": 0, "valence_spin_splitting_coefficient_α_eV_Å": 0, "conduction_spin_splitting_meV": 0, "conduction_spin_splitting_coefficient_α_eV_Å": 0}, "structure": {"cell": {"a": 6.942, "c": 19.71}, "sites": [["La", "18f", 0.0095, 0.3195, 0.2445], ["O", "6c", 0, 0, 0.3167], ["O", "18f", 0.0057, 0.3471, 0.7885], ["Se", "3a", 0, 0, 0]], "relaxed_in": "r²SCAN", "starting_structure": "a calculated one from the Alexandria database"}, "ground_state": {"method": "r²SCAN", "program": "dft", "energy_above_hull_meV_per_atom": 78, "magnetic_order": "none"}, "notes_on_the_results": {"notes": ["Without the coupling, neither edge is a threefold level that lies clear of the other bands, so no split-off energy is given."]}, "run_times": {"this_property": ["r²SCAN+SOC single point with band energies (15 atoms, 50 k-points, with a search for the band edges over many further k-points): 16 s on 16 vCPUs (AMD EPYC)."]}}